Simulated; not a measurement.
{"formula": "FeSe2", "space_group": "Pnnm", "property": "point defect", "of": {"defect": "Fe vacancy"}, "method": {"name": "HSE06 supercell at one k-point, with the atoms held where r²SCAN left them after a search in PBEsol, and corrected for its size", "program": "VASP 6.6.1, with our DFT code for the band gap and the permittivities, and pydefect 0.10.1 for the correction"}, "notes": ["Charges from +4 to −2 were calculated, in a supercell of 48 atoms whose images lie 9.6 Å apart. There, at one mean-value k-point, away from Γ, VASP relaxed 22 defect structures with PBEsol, and then, with r²SCAN, the best at each charge that the defect held. A relaxation stops, often at its first step in the second functional, once it is predicted to gain under 4 meV more in the first or 8 meV in the second, and that gain is counted. One that runs out of steps may have up to 50 meV left. The size correction (after Kumagai and Oba) uses a static permittivity of 18 to 27 by axis.", "VASP then ran HSE06 on six of the defect's structures and on the perfect cell, with the atoms held. Those are the states that were stable in r²SCAN or might become so, and the hybrid hasn't tested any other charge. The valence-band top is the perfect cell's highest level, moved by r²SCAN's step from its k-point to the true top, and the gap of 1.6 eV is HSE06's by our DFT code.", "Each charge's spin was chosen at a k-point that splits degenerate levels, and in PBEsol unless another came close there, so a higher one may be the true one.", "HSE06 may make the gap of a non-magnetic compound of Fe far too wide, as it does pyrite's by over 1 eV, so levels may lie nearer one edge or both than is given."], "caution": "Some of these results are doubtful; see the notes after them.", "structure": {"cell": {"a": 4.783, "b": 5.759, "c": 3.583}, "sites": [["Fe", "2a", 0, 0, 0], ["Se", "4g", 0.2133, 0.3697, 0]], "relaxed_in": "r²SCAN", "starting_structure": "a measured one from the Crystallography Open Database"}, "values": {"host_band_gap_eV": 1.59}, "ground_state": {"method": "r²SCAN", "program": "our DFT code", "energy_above_hull_meV_per_atom": 21, "magnetic_order": "none"}, "notes_on_the_results": {"notes": ["The study in r²SCAN has these doubts. The charge +2 misses being stable by 1.03 eV. But its hole is taken to move with the valence-band top from r²SCAN to HSE06, which adds 1.00 eV, while those at +3 aren't, in much the same structure. So it may be stable, and its energy and levels aren't settled. Two or more of the vacancy's holes can bond the anions around it in many ways, and the search began from few of those. In our tests on cations' vacancies a wider one lowered some states by over 1 eV, and changed the stable charges of 25 of 38, mostly by adding a positive one low in the gap. So at the charges that hold that many holes the energy may be too high, and a stable charge or a level may be missing or wrong. Whether a charge more positive than +1 is stable isn't known, since that turns on an energy that this method can't give. The hybrid ran only on its structures, so a level beside a charge of +2 isn't settled here either.", "As the Fermi level rises through the gap, the defect's charge seems to go from +3 to +1, then 0, then −1, then −2. (+3/+1) isn't settled: at a charge of +2, a further electron may well be held like the one before it, but this method can't show by how much. Whatever that state's energy, the charges +3 and +1 cross 0.44 eV above the valence-band top and 1.15 eV below the conduction-band bottom. The charge of +1 may not be stable at all, since the state at a charge of +2 may lie lower. (+1/0) isn't settled, and came out 0.48 eV above the valence-band top and 1.11 eV below the conduction-band bottom. (0/−1) isn't settled, and came out 0.84 eV above the valence-band top and 0.75 eV below the conduction-band bottom. (−1/−2) isn't settled, and came out 0.91 eV above the valence-band top and 0.68 eV below the conduction-band bottom.", "Counting from the valence-band top, the study from r²SCAN's energies, in the same gap, has (+3/+1) at 0.31 eV; (+1/0) at 0.41 eV; (0/−1) at 0.74 eV; (−1/−2) at 0.87 eV. Not all of that study's levels are settled.", "At a charge of 0, with two unpaired electrons and 79% of the atoms' spin on two Fe, its 6 nearest Se (at first 2.37 Å away) move about 0.05 Å outwards. At a charge of −1, with one unpaired electron and 78% of the atoms' spin on one Fe, its 6 nearest Se (at first 2.37 Å away) move about 0.05 Å outwards. At a charge of +1, with one unpaired electron and 81% of the atoms' spin on three Fe, its 6 nearest Se (at first 2.37 Å away) move about 0.05 Å outwards. At a charge of −2, its 6 nearest Se (at first 2.37 Å away) move by under 0.05 Å on average. At a charge of +3, with three unpaired electrons and 84% of the atoms' spin on five Fe, its 6 nearest Se (at first 2.37 Å away) move about 0.05 Å outwards.", "At a charge of +1, HSE06 leaves a force of 1.1 eV/Å, net of any in the perfect cell, on an atom, so that state might gain up to some tenths of an eV by relaxing.", "At a charge of +3 and +1 the host's own atoms have taken moments in the hybrid, which the runs without spin lack. That can make it far too stable, so these levels and energies can't be trusted. This method has missed carriers that trap themselves on low-spin Co in its oxides, so it may miss one on Fe here, and a level near a band edge may in truth be deeper.", "These further numbers aren't settled. By HSE06's own states, at +3, +2, +1, 0, −1 and −2, (+3/+2) lies 0.16 eV inside the conduction band.", "In r²SCAN another spin lay about as low at a charge of +1. The hybrid wasn't run with that spin, so such a charge may be more stable than it seems here.", "The remaining notes are on the crystal's structure and ground state.", "At its size, the gap in r²SCAN is typically 20 to 40% too narrow, by our tests, and can be under half the real one."], "on_the_method": {"known_error": "This sort of defect wasn't checked systematically, but donors' levels deeper than 0.1 eV were 0.3 eV from measured ones on average, and anion vacancies' 0.5 eV."}}, "run_times": {"this_property": ["Our DFT code, r²SCAN single point (6 atoms, 90 k-points): 5 s on 4 vCPUs (AMD EPYC).", "Our DFT code, HSE06 single point with band energies (6 atoms, 192 k-points, bands at 8 k-points): 1.9 min on 16 vCPUs (AMD EPYC).", "Our DFT code, r²SCAN single point with band energies (6 atoms, 250 k-points, bands at 4 k-points): 8 s on 4 vCPUs (AMD EPYC).", "Our DFT code, r²SCAN DFPT Γ-point phonons, permittivity and Born charges with their ground state (6 atoms, 240 k-points, further k-points of its own for the field's response): 24 s on 16 vCPUs (AMD EPYC).", "pydefect, finite-size charge corrections, 30 runs: 2 to 4 s each on 4 vCPUs (AMD EPYC), summing to 67 s.", "Its runs, timed or not, include those on the perfect crystal, and the semilocal search for the defect's structures."]}}